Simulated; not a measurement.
{"formula": "C19H12F5NO2S", "space_group": "P-1", "property": "orbital make-up of the electronic states", "method": {"name": "r²SCAN+rVV10, with Löwdin's projections of the states", "program": "our DFT code", "known_error": "In our tests on 61 crystals, our DFT code and VASP agreed within 0.05 eV on a centre and 1 point on a share nine times in ten, but another choice of orbitals often changes a share by 10 to 60% of itself, and typically moves a centre by 0.1 eV, or by 0.3 for an early metal's d and 0.7 for a metal's p."}, "notes": ["Our DFT code projects the states on free atoms' orbitals, made orthogonal by Löwdin's method, and our own script averages over energy, so counts and shares are approximate.", "A shell's centre is the mean energy of the middle 80% of its filled states, over all its element's atoms, and its marks are the means around their 10% and 90% points. Its count includes its share of the bonds, so a formally empty shell has one too.", "Energies are from the valence-band top, and states are counted down to −12 eV. A shell may have gaps between its marks, so its centre is a mean and needn't be a level. Weight in a distant band can pull a mark far out, and the centre too.", "The shares of the highest filled and the lowest empty state are means over any states that are degenerate with them. Those within 0.3 eV can differ, since a flatter band nearby can outweigh that state.", "The rest of the states lies in shells that aren't named, such as most elements' outer s, or in no orbital, as between the atoms.", "The remaining notes are on the crystal's structure and ground state.", "In a crystal of molecules, the gap in r²SCAN+rVV10 was typically 35 to 45% narrower than by G₀W₀ in our tests."], "caution": "Some of these results are doubtful; see the notes after them.", "values": {"filled_shells": {"C 2p": {"electrons_per_atom": 2.7, "centre_eV": -5.12, "lower_mark_eV": -9.9, "upper_mark_eV": -1.1}, "H 1s": {"electrons_per_atom": 0.7, "centre_eV": -5.77, "lower_mark_eV": -10.1, "upper_mark_eV": -3.1}, "O 2p": {"electrons_per_atom": 4.8, "centre_eV": -3.86, "lower_mark_eV": -7.4, "upper_mark_eV": -2.3}, "N 2p": {"electrons_per_atom": 3.9, "centre_eV": -5.65, "lower_mark_eV": -10.6, "upper_mark_eV": -0.8}, "S 3p": {"electrons_per_atom": 1.5, "centre_eV": -7.65, "lower_mark_eV": -10.5, "upper_mark_eV": -4.5}, "F 2p": {"electrons_per_atom": 5.2, "centre_eV": -6.69, "lower_mark_eV": -9.8, "upper_mark_eV": -3.9}}, "shares_within_0.3_eV_of_the_valence_band_top_percent": {"C 2p": 71, "N 2p": 24, "O 2p": 2, "the rest": 2}, "shares_within_0.3_eV_of_the_conduction_band_bottom_percent": {"C 2p": 80, "S 3p": 4, "H 1s": 3, "O 2p": 3, "F 2p": 1, "N 2p": 1, "the rest": 8}, "shares_of_the_highest_filled_state_percent": {"C 2p": 70, "N 2p": 24, "O 2p": 2, "the rest": 2}, "shares_of_the_lowest_empty_state_percent": {"C 2p": 77, "S 3p": 4, "H 1s": 4, "O 2p": 3, "N 2p": 2, "F 2p": 1, "the rest": 9}}, "structure": {"cell": {"a": 8.896, "b": 10.029, "c": 10.28, "alpha": 97.76, "beta": 112.47, "gamma": 101.2}, "sites": [["C", "2i", 0.0206, 0.3393, 0.3004], ["C", "2i", 0.0356, 0.7269, 0.8435], ["C", "2i", 0.0557, 0.1924, 0.1153], ["C", "2i", 0.1689, 0.3243, 0.4018], ["C", "2i", 0.1889, 0.2505, 0.7972], ["C", "2i", 0.2029, 0.1783, 0.2193], ["C", "2i", 0.223, 0.3669, 0.9038], ["C", "2i", 0.2643, 0.2443, 0.3648], ["C", "2i", 0.2666, 0.7829, 0.3239], ["C", "2i", 0.2684, 0.7007, 0.4227], ["C", "2i", 0.2922, 0.1602, 0.8268], ["C", "2i", 0.3595, 0.395, 0.0392], ["C", "2i", 0.3912, 0.5169, 0.1565], ["C", "2i", 0.4257, 0.2322, 0.4734], ["C", "2i", 0.4311, 0.1875, 0.9589], ["C", "2i", 0.4289, 0.1463, 0.5712], ["C", "2i", 0.416, 0.8593, 0.3268], ["C", "2i", 0.4225, 0.6937, 0.5232], ["C", "2i", 0.4642, 0.3053, 0.0637], ["H", "2i", 0.0829, 0.2286, 0.6925], ["H", "2i", 0.1425, 0.4373, 0.8825], ["H", "2i", 0.1655, 0.069, 0.4816], ["H", "2i", 0.1482, 0.7901, 0.244], ["H", "2i", 0.1519, 0.6439, 0.4235], ["H", "2i", 0.3495, 0.4827, 0.2369], ["H", "2i", 0.3236, 0.5921, 0.1143], ["H", "2i", 0.4127, 0.9263, 0.2524], ["H", "2i", 0.4268, 0.6295, 0.6006], ["H", "2i", 0.4278, 0.674, 0.833], ["H", "2i", 0.5106, 0.1168, 0.9803], ["H", "2i", 0.4745, 0.4295, 0.7862], ["O", "2i", 0.0642, 0.9459, 0.6313], ["O", "2i", 0.356, 0.9269, 0.7544], ["N", "2i", 0.2757, 0.0645, 0.5606], ["S", "2i", 0.2438, 0.0096, 0.6938], ["F", "2i", -0.0013, 0.8698, 0.0234], ["F", "2i", 0.0704, 0.5867, 0.6598], ["F", "2i", 0.1785, 0.7145, 0.9424], ["F", "2i", 0.2176, 0.3871, 0.5402], ["F", "2i", 0.2868, 0.0989, 0.1766]], "relaxed_in": "r²SCAN+rVV10", "starting_structure": "a measured one from the Crystallography Open Database"}, "ground_state": {"method": "r²SCAN+rVV10", "program": "our DFT code", "energy_above_hull_meV_per_atom": 338, "magnetic_order": "none"}, "notes_on_the_results": {"notes": ["What a shell has below the lowest energy that is counted, as in the 2s bands of N, O and F, is left out, so its count can be short. That limit may run through a band here, so the marks and centres of H 1s, N 2p and S 3p may depend on it.", "The remaining notes are on the crystal's structure and ground state.", "Its volume ends 5% smaller than in the measured structure from which it began. The calculation leaves out thermal and zero-point expansion."]}, "run_times": {"this_property": ["Our DFT code, r²SCAN+rVV10 single point with density of states (80 atoms, 36 k-points, 252-point k-mesh for the density of states): 6.8 min on 16 vCPUs (Intel Xeon)."]}}